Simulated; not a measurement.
{"formula": "Tl3BS3", "space_group": "P2_1/m", "property": "point defect", "of": {"defect": "interstitial Tl"}, "method": {"name": "HSE06 supercell at one k-point, with the atoms held where r²SCAN left them after a search in PBEsol, and corrected for its size", "program": "VASP 6.6.1, with our DFT code for the band gap and the permittivities, and pydefect 0.10.1 for the correction"}, "notes": ["Charges from +1 to −1 were calculated, in a supercell of 56 atoms whose images lie 11.9 Å apart. There, at one mean-value k-point, away from Γ, VASP relaxed eight defect structures with PBEsol, and then, with r²SCAN, the best at each charge that the defect held. A relaxation stops, often at its first step in the second functional, once it is predicted to gain under 4 meV more in the first or 8 meV in the second, and that gain is counted. One that runs out of steps may have up to 50 meV left. The size correction (after Kumagai and Oba) uses a static permittivity of 22 to 26 by axis.", "Each charge's spin was chosen at a k-point that splits degenerate levels, and in PBEsol unless another came close there, so a higher one may be the true one. Only its likeliest places were calculated, so a lower one may have been missed. Only the nearest neighbours are listed, so longer bonds may be left out.", "The remaining notes are on the crystal's structure and ground state.", "The gap in r²SCAN is typically 20 to 30% too narrow, by our tests.", "With spin–orbit coupling a gap in r²SCAN is usually too narrow, so it needn't be nearer the real one than the gap without."], "caution": "Some of these results are doubtful; see the notes after them.", "structure": {"cell": {"a": 5.581, "b": 9.807, "c": 6.716, "beta": 97.71}, "sites": [["Tl", "2e", 0.1675, 0.25, 0.0168], ["Tl", "4f", 0.2772, 0.5517, 0.6728], ["B", "2e", 0.6102, 0.25, 0.7393], ["S", "2e", 0.3252, 0.25, 0.5713], ["S", "4f", 0.2497, 0.5881, 0.178]], "relaxed_in": "r²SCAN", "starting_structure": "a measured one from the Crystallography Open Database"}, "values": {"host_band_gap_eV": 1.76, "stable_charges": [1, 0], "transition_levels": [{"charges": "+1/0", "above_valence_band_eV": null, "below_conduction_band_eV": null}]}, "ground_state": {"method": "r²SCAN", "program": "our DFT code", "energy_above_hull_meV_per_atom": 0, "magnetic_order": "none"}, "notes_on_the_results": {"notes": ["From another starting structure this defect rearranged the whole cell, so a lower form exists, its energies are upper limits, and its levels may be wrong.", "VASP then ran HSE06 on two of the defect's structures and on the perfect cell, with the atoms held. Those are the states that were stable in r²SCAN or might become so, and the hybrid hasn't tested any other charge. The valence-band top is the perfect cell's highest level, moved by r²SCAN's step from its k-point to the true top, and the gap of 1.8 eV is HSE06's by our DFT code. These values leave out spin–orbit coupling, which narrows the ground state's gap by 0.13 eV.", "A carrier is widely spread in the hybrid. In so small a cell its exchange with itself and the size correction then make its level too deep, so that isn't settled.", "As the Fermi level rises through the gap, the defect's charge goes from +1 to 0. (+1/0) isn't settled, and came out 1.51 eV above the valence-band top and 0.25 eV below the conduction-band bottom. No negative state was found to be stable in the gap.", "Counting from the valence-band top, the study from r²SCAN's energies, in the same gap, has (+1/0) at 1.50 eV.", "At a charge of +1, it has 3 S at 2.88 to 3.14 Å and 2 Tl at 3.01 Å, and one Tl atom has moved 1.2 Å away from it. At a charge of 0, with one unpaired electron and 32% of the atoms' spin on two Tl, it has 1 B at 2.92 Å, 4 Tl at 3.01 to 3.60 Å and 2 S at 3.05 Å, and one Tl atom has moved 1.2 Å away from it.", "At a charge of 0 a carrier has a wide orbital, which in so small a cell gains up to 0.09 eV too much by exchange with itself, so it may be bound that much less.", "At a charge of −1 at least one starting structure didn't settle, or rearranged the whole cell, and is left out.", "The remark that a lower form exists rests on a run at a charge of +3, beyond the charges that were calculated here. So a further charge may be stable, but that doesn't show a lower form at any of these."], "on_the_method": {"known_error": "This sort of defect wasn't checked systematically, but donors' levels deeper than 0.1 eV were 0.3 eV from measured ones on average, and anion vacancies' 0.5 eV."}}, "run_times": {"this_property": ["Our DFT code, r²SCAN single point (14 atoms, 36 k-points): 4 s on 4 vCPUs (AMD EPYC).", "Our DFT code, r²SCAN single point (14 atoms, 120 k-points): 9 s on 16 vCPUs (Intel Xeon).", "Our DFT code, HSE06 single point with band energies (14 atoms, 32 k-points, bands at 6 k-points): 3.9 min on 16 vCPUs (Intel Xeon).", "Our DFT code, r²SCAN single point with band energies (14 atoms, 72 k-points, bands at 4 k-points): 10 s on 4 vCPUs (AMD EPYC).", "Our DFT code, r²SCAN DFPT Γ-point phonons, permittivity and Born charges with their ground state (14 atoms, 40 k-points, further k-points of its own for the field's response): 85 s on 16 vCPUs (AMD EPYC).", "Our DFT code, r²SCAN DFPT Γ-point phonons with their ground state (14 atoms, 168 k-points): 70 s on 16 vCPUs (AMD EPYC).", "pydefect, finite-size charge corrections, 8 runs: 2 to 3 s each on 4 vCPUs (AMD EPYC), summing to 20 s.", "Its runs, timed or not, include those on the perfect crystal, and the semilocal search for the defect's structures."]}}